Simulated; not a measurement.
{"formula": "NaYCoWO6", "space_group": "P2_1", "property": "spontaneous polarisation and its reversal", "method": {"name": "r²SCAN+U (U = 2.3 eV on Co and 3 eV on W), by the Berry phase along a path from a relaxed non-polar structure, at 0 K", "program": "The DFT code, with our own scripts for that structure, the path, the branch and the barrier", "known_error": "In our tests on 22 ferroelectric phases, the polarisation at 0 K was typically 28% from the one measured at finite temperature and usually too high, by half or more in all five with barriers under 5 meV per atom. At worst it was 6.6 times the measured one in SrBi₂Ta₂O₉ and 3.5 times in Sn₂P₂S₆, or 1.9 and 2.3 times other published values, which we took up only after seeing those misses. No measurement tests the barrier or the field."}, "notes": ["The polarisation is the change from the reference, a non-polar structure halfway to the reversed crystal, on the one branch that the Berry phase follows over 8 points of a path from there to the crystal, which are interpolated and not relaxed. It is the charge that this route carries, and one that moves other atoms, or turns whole molecules, can give another size or the opposite sign.", "The reference is the top of the path. Another route could be easier.", "References were sought only in the cell of the crystal's magnetic order. An antipolar order that needs a larger cell wasn't tried, and could lie far lower, even below the crystal.", "The values leave out spin–orbit coupling.", "The remaining notes are on the crystal's structure and ground state.", "In our tests on oxides, the gap in r²SCAN with a U missed measured ones by 0.5 eV on average, and was about as often too wide as too narrow.", "r²SCAN+U can choose the wrong magnetic order, or give one to a crystal that really has none."], "caution": "Some of these results are doubtful; see the notes after them.", "structure": {"cell": {"a": 5.344, "b": 5.535, "c": 7.78, "beta": 90.23}, "sites": [["Na", "2a", 0.2461, 0, 0.0012], ["Y", "2a", 0.2656, 0.105, 0.5007], ["Co", "2a", 0.2496, 0.5453, 0.7508], ["W", "2a", 0.2393, 0.5398, 0.235], ["O", "2a", 0.0542, 0.2174, 0.7796], ["O", "2a", 0.0787, 0.2407, 0.214], ["O", "2a", 0.1418, 0.5025, 0.4945], ["O", "2a", 0.3312, 0.5733, 0.0118], ["O", "2a", 0.4364, 0.8172, 0.3166], ["O", "2a", 0.4668, 0.846, 0.6861]], "relaxed_in": "r²SCAN+U (U = 2.3 eV on Co and 3 eV on W)", "starting_structure": "a calculated one from the Open Quantum Materials Database"}, "values": {"spontaneous_polarisation_μC_per_cm2": 20.1, "switching_barrier_upper_bound_meV_per_atom": 38.0, "polar_well_depth_upper_bound_meV_per_atom": null, "ideal_switching_field_upper_bound_MV_per_cm": null, "its_components_along_the_axes_μC_per_cm2": {"b": 20.1}, "quanta_between_branches_μC_per_cm2": {"b": 38.5}, "shifts_along_the_polarisation_Å": {"Na": -0.18, "Y": 0.4, "Co": 0.07, "W": 0.04, "O1": -0.36, "O2": -0.23, "O3": -0.17, "O4": 0.22, "O5": 0.26, "O6": 0.28}, "reference_band_gap_eV": 2.83, "reference_energy_above_the_crystal_meV_per_atom": null, "reference_structure": {"space_group": "P2_1/m", "cell": {"a": 5.444, "b": 5.462, "c": 7.793, "beta": 91.16}, "sites": [["Na", "2e", 0.2292, 0.25, 0.4993], ["Y", "2e", 0.268, 0.25, 0.9911], ["Co", "2e", 0.7499, 0.25, 0.7497], ["W", "2e", 0.7546, 0.25, 0.268], ["O", "2e", 0.6475, 0.25, 0.4875], ["O", "2e", 0.8612, 0.25, 0.0099], ["O", "4f", 0.0217, 0, 0.7057], ["O", "4f", 0.4938, 0.512, 0.8212]]}}, "ground_state": {"method": "r²SCAN+U", "program": "dft", "energy_above_hull_meV_per_atom": 1, "magnetic_order": "antiferromagnetic"}, "notes_on_the_results": {"notes": ["Relaxed with its symmetry held, the reference came out 38.0 meV per atom above the crystal. It is given with its own axes, origin and order of sites.", "The shifts of the crystal's sites run from the reference to the crystal, and are measured from the mean of the O atoms. The largest shift in any direction is 0.56 Å, of O.", "The ideal field, which is too unsure to be given as a value, came out as 40.4 MV/cm, from the path's steepest slope of the energy against the polarisation, with the whole crystal turning over at once. Real crystals switch at far lower fields, by moving the walls between domains, if they don't break down first.", "The path has a gap at every point that was calculated.", "With a U this crystal's electrons have several states, which weren't searched again in the reference. That could therefore lie lower, so its energy, the well's depth and the field aren't given as values. Where a reference slides back into the crystal, it is relaxed again from a symmetric filling of the orbitals, which can leave it tens of meV per atom too high."]}, "run_times": {"this_property": ["r²SCAN+U relaxation, 2 runs (40 atoms, 24 k-points, spin-polarised): 45 s (7 steps) and 2.4 min (9 steps) on 16 vCPUs.", "r²SCAN+U single point, 2 runs (40 atoms, 96 k-points, spin-polarised): 40 to 71 s each on 16 vCPUs (AMD EPYC).", "r²SCAN+U single point with band energies, 2 runs (40 atoms, 96 k-points, spin-polarised): 81 s (bands at 5 k-points) and 2.4 min (bands at 73 k-points) on 16 vCPUs (AMD EPYC).", "r²SCAN+U single point with Berry-phase polarisation, 8 runs (40 atoms, 45 k-points, spin-polarised): 42 to 85 s each on 16 vCPUs (AMD EPYC), summing to 8.0 min.", "Together these used 4.4 vCPU-hours."]}}